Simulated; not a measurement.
{"formula": "MgBe2Te3", "space_group": "Cc", "property": "second-order optical susceptibility", "method": {"name": "r²SCAN perturbation theory to third order, for the electrons at low frequency with the ions held, on the structure from r²SCAN+rVV10", "program": "The DFT code, with our own scripts for the figures over directions", "known_error": "In our tests on 17 crystals with gaps over 1.5 eV in r²SCAN, a main entry was typically 15% from the one measured with infrared light and at worst 3 times it, in NaNO₂, and small entries were far rougher."}, "notes": ["The response has local fields but no excitons, and keeps r²SCAN's own gap, which is about 2.4 eV on its k-mesh, though a mesh can miss the band edges.", "d is half of χ⁽²⁾, in Voigt's notation with x along a, y along b and z normal to both. Symmetry, and Kleinman's at low frequency, gives the entries that aren't listed, and all change sign in the inverted crystal.", "A powder's d is Kurtz and Perry's root mean square over orientations, which ignores phase matching. The largest d is a size, without its sign.", "Miller's ratio is the powder's d over the cube of the mean linear susceptibility.", "The values leave out spin–orbit coupling.", "The remaining notes are on the crystal's structure and ground state.", "The gap in r²SCAN+rVV10 is typically 20 to 30% too narrow, by our tests.", "With spin–orbit coupling a gap in r²SCAN+rVV10 is usually too narrow, so it needn't be nearer the real one than the gap without."], "values": {"powder_d_pm_per_V": 8.08, "largest_d_with_pump_and_harmonic_polarised_alike_pm_per_V": 11.7, "light_polarised_for_that_d": "at θ = 71° from z and φ = 0° from x", "d_pm_per_V": {"d33": -9.88, "d11": 8.58, "d12": -7.88, "d32": 5.63, "d31": 5.6, "d13": -0.44}, "refractive_indices_for_light_polarised": {"at θ = 37° from z and φ = 180° from x": 2.501, "along b": 2.507, "at θ = 53° from z and φ = 0° from x": 2.511}, "miller_ratio_pm_per_V": 0.055}, "structure": {"cell": {"a": 7.219, "b": 12.614, "c": 7.152, "beta": 108.58}, "sites": [["Mg", "4a", 0, 0.0862, 0], ["Be", "4a", 0.0011, 0.4165, 0.9937], ["Be", "4a", 0.497, 0.2427, 0.9929], ["Te", "4a", 0.3554, 0.3986, 0.0976], ["Te", "4a", 0.3602, 0.233, 0.6262], ["Te", "4a", 0.4034, 0.08, 0.1295]], "relaxed_in": "r²SCAN+rVV10", "starting_structure": "a calculated one from the Alexandria database"}, "ground_state": {"method": "r²SCAN+rVV10", "program": "dft", "energy_above_hull_meV_per_atom": 45, "magnetic_order": "none"}, "run_times": {"this_property": ["r²SCAN DFPT Raman tensors and χ⁽²⁾ with their ground state (12 atoms, 4×4×4 k-mesh, 6×6×6 k-mesh for the density and further k-points of its own for the field's response): 6.1 min on 16 vCPUs (AMD EPYC)."]}}